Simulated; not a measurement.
{"formula": "LiSr3TaO6", "space_group": "R-3c", "property": "Seebeck coefficient against doping and temperature", "of": {"carriers": "electrons"}, "method": {"name": "Boltzmann equation at a constant relaxation time, on HSE06's bands with spin–orbit coupling, as our own script fitted them to its levels and r²SCAN's", "program": "The DFT code and BoltzTraP2 26.3.1", "known_error": "In our only tests with gaps over 1 eV in r²SCAN, on three oxides and TiCoSb, whose gaps reach 2.2 eV, it fell short of all 14 measured coefficients, typically by a third."}, "notes": ["BoltzTraP2 interpolated the bands from 137 k-points that symmetry leaves distinct, and misses further points near the edges by about 1 meV.", "Each mass is that of one parabolic band with as many electrons and the same conductivity or Seebeck coefficient.", "The values without an axis are for grains of all orientations side by side.", "While one sign of carrier conducts, the coefficient depends on how the relaxation time changes with energy, and not on its length. The second set of values has scattering in proportion to the density of states, which in doped crystals missed measurements by more, nearly always falling short, and sometimes had the wrong sign.", "The highest power factor is sought among the dopings of 10¹⁷ to 10²¹ per cm³ that give the coefficient the carriers' own sign, and leave the Fermi level within 0.5 eV of the gap.", "Doping only moves the Fermi level in the static crystal's bands, which is crude at 10²¹ per cm³. Phonon drag and polarons are left out, and whether the crystal can be so doped or so heated isn't calculated.", "The remaining notes are on the crystal's structure and ground state.", "In a wide-gap oxide of Ti, V, Nb, Ta, Mo or W, the gap in r²SCAN is typically 0 to 15% below the measured edge of absorption, by our tests."], "structure": {"cell": {"a": 9.81, "c": 11.176}, "sites": [["Li", "6a", 0, 0, 0.25], ["Sr", "18e", 0.3521, 0, 0.25], ["Ta", "6b", 0, 0, 0], ["O", "36f", 0.0246, 0.1761, 0.3957]], "relaxed_in": "r²SCAN", "starting_structure": "a calculated one from the Materials Project"}, "values": {"net_doping_per_cm3": [1e+18, 1e+19, 1e+20, 1e+21], "seebeck_coefficient_microvolt_per_K": {"300 K": [-626, -428, -238, -85], "600 K": [-713, -515, -318, -131], "900 K": [-748, -550, -352, -155]}, "seebeck_coefficient_with_scattering_by_density_of_states_microvolt_per_K": {"300 K": [-554, -357, -171, -41], "600 K": [-657, -459, -264, -100], "900 K": [-713, -515, -318, -136]}, "seebeck_coefficient_by_axis_microvolt_per_K": {"a": {"300 K": [-616, -418, -226, -63], "600 K": [-694, -495, -298, -110], "900 K": [-733, -535, -337, -143]}, "c": {"300 K": [-636, -439, -249, -102], "600 K": [-728, -530, -333, -144], "900 K": [-758, -560, -362, -162]}}, "conductivity_over_relaxation_time_1e18_per_ohm_m_s": {"300 K": [0.025, 0.25, 2.4, 19], "600 K": [0.019, 0.19, 1.9, 16], "900 K": [0.016, 0.16, 1.6, 14]}, "conductivity_over_relaxation_time_by_axis_1e18_per_ohm_m_s": {"a": {"300 K": [0.019, 0.19, 1.8, 12], "600 K": [0.013, 0.13, 1.3, 9.6], "900 K": [0.0097, 0.097, 0.95, 7.8]}, "c": {"300 K": [0.037, 0.37, 3.6, 33], "600 K": [0.032, 0.32, 3.2, 29], "900 K": [0.028, 0.28, 2.8, 25]}}, "fermi_level_above_the_conduction_band_bottom_eV": {"300 K": [-0.12, -0.06, 0.0, 0.11], "600 K": [-0.31, -0.19, -0.07, 0.08], "900 K": [-0.52, -0.34, -0.16, 0.05]}, "conductivity_mass_in_electron_masses": {"300 K": [1.1, 1.1, 1.2, 1.5], "600 K": [1.4, 1.5, 1.5, 1.7], "900 K": [1.8, 1.8, 1.8, 2.1]}, "seebeck_mass_in_electron_masses": {"300 K": [2.8, 2.8, 2.8, 3.0], "600 K": [2.7, 2.7, 2.7, 2.5], "900 K": [2.4, 2.4, 2.4, 2.1]}, "highest_power_factor_over_relaxation_time_1e10_W_per_m_K2_s": {"300 K": 17, "600 K": 30, "900 K": 34}, "doping_at_that_power_factor_per_cm3": {"300 K": 4e+20, "600 K": 6e+20, "900 K": 7e+20}, "seebeck_coefficient_at_that_power_factor_microvolt_per_K": {"300 K": -143, "600 K": -176, "900 K": -188}, "gap_of_these_bands_eV": 5.39}, "ground_state": {"method": "r²SCAN", "program": "dft", "energy_above_hull_meV_per_atom": 0, "magnetic_order": "none"}, "notes_on_the_results": {"notes": ["The bands are r²SCAN's, corrected by a fit to HSE06's own levels at 36 k-points. Near the edges the fit misses a point that is left out of it by about 2 meV, on average.", "The bands have a gap of 5.39 eV, against a gap of 4.34 eV in r²SCAN with spin–orbit coupling.", "Within 0.3 eV of their bottom, the conduction bands have minima at the zone-boundary point k = (0.5, 0.5, 0) (3 valleys), at Γ (one valley, 0.02 eV higher) and at Γ (one valley, 0.23 eV higher). Here k is in the reciprocal axes of the conventional cell. Valleys with a barrier of under 15 meV between them count as one."]}, "run_times": {"this_property": ["r²SCAN+SOC single point with band energies, 7 runs (22 atoms, 32 k-points): from 14 s (bands at 6 k-points) to 70 s (bands at 49 k-points) on 16 vCPUs (Intel Xeon), summing to 3.7 min.", "Gaussian-process model of a hybrid's correction to the bands, 3 runs: 1 s each on 4 vCPUs (AMD EPYC), summing to 3 s.", "HSE06+SOC single point with band energies, 5 runs (22 atoms, 3×3×3 k-mesh, bands at 6 k-points, light settings): 62 s to 3.7 min each on 32 vCPUs, summing to 12 min.", "BoltzTraP2, band interpolation and Boltzmann transport (22 atoms, 22 bands, 137 irreducible k-points): 3 s on 4 vCPUs (AMD EPYC).", "BoltzTraP2, band interpolation and search for valleys (22 atoms, 22 bands, 137 irreducible k-points): 2 s on 4 vCPUs (AMD EPYC).", "Together these used 7.4 vCPU-hours."]}}